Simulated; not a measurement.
{"formula": "Bi2Te3", "space_group": "R-3m", "property": "sound speeds, the Debye temperature, and rough estimates of the thermal conductivity", "method": {"name": "Christoffel's equation for sound, starting from the crystal as relaxed in r²SCAN+D4", "program": "dft", "run_in": "r²SCAN+D4", "by_quantity": ["Debye temperature, longitudinal speed of sound, transverse speed of sound: r²SCAN+D4, from the elastic constants"], "in_general": "The elastic constants, from strained cells in the ground state's own method, give the speeds and the Debye temperature. Cahill's model gives the conductivity of a glass, and Slack's formula a rough one for the crystal, with no scattering calculated and the anharmonicity guessed from Poisson's ratio. In our test on 51 measured crystals, with r²SCAN's elastic constants, Slack's was typically off by a factor of 2.6, either way. The ground state's own program gives the stresses. Our own scripts fit the elastic constants to them, and apply the published formulas."}, "values": {"longitudinal_sound_speed_of_a_polycrystal_in_km/s": 2.55, "shear_sound_speed_of_a_polycrystal_in_km/s": 1.5, "Debye_mean_of_the_sound_speeds_in_km/s": 1.6, "highest_sound_speed_in_any_direction_in_km/s": 3.11, "lowest_sound_speed_in_any_direction_in_km/s": 1.21, "acoustic_impedance_of_a_polycrystal_in_MRayl": 19.1, "Debye_temperature_from_the_elastic_constants_in_K": 145, "least_lattice_thermal_conductivity_at_300_K_by_Cahill's_model_in_W/(m_K)": 0.28, "lattice_thermal_conductivity_at_300_K_by_Slack's_formula_in_W/(m_K)": 2.8}, "structure": {"cell": {"a": 4.4, "c": 31.706}, "sites": [["Bi", "6c", 0, 0, 0.3978], ["Te", "3a", 0, 0, 0], ["Te", "6c", 0, 0, 0.215]], "relaxed_in": "r²SCAN+D4", "starting_structure": "a measured one from the Crystallography Open Database"}, "notes_on_the_results": {"notes": ["Sound, from the elastic constants by the DFT code's r²SCAN+D4: in a polycrystal 2.55 km/s lengthwise and 1.50 in shear, from a bulk modulus of 26.4 GPa, a shear modulus of 16.8 GPa and a density of 7.50 g/cm³. Its acoustic impedance is 19.1 MRayl.", "The three waves' speeds in km/s are 2.99, 2.00 and 1.21 along a; 1.92, 1.47 and 1.47 along c. Over all directions they range from 1.21 to 3.11.", "Debye temperature: 145 K, from a mean speed of 1.60 km/s, which is over the single crystal's directions and weights the slowest waves most.", "Cahill's model gives 0.28 W/(m K) at 300 K for the conductivity that its lattice would have as a glass, which is roughly the least that it could have.", "Slack's formula gives 2.8 W/(m K) at 300 K, for 5 atoms in the primitive cell and a Grüneisen parameter of 1.44, which is only guessed from Poisson's ratio, 0.24. No scattering of phonons was calculated.", "A scan of these strained cells with the program dftd4 found no sharp step in D4."]}, "run_times": {"this_calculation": ["r²SCAN+D4 relaxation in a fixed cell for the elastic constants, 4 runs (5 atoms, 392 k-points): from 22 s (3 steps) to 38 s (5 steps) on 16 vCPUs (Intel Xeon), summing to 2.2 min.", "r²SCAN+D4 relaxation in a fixed cell for the elastic constants (5 atoms, 392 k-points, 3 steps): 34 s on 4 vCPUs (Intel Xeon).", "r²SCAN+D4 single point for the elastic constants (5 atoms, 392 k-points): 9 s on 4 vCPUs (Intel Xeon).", "dftd4, D4 dispersion coefficients under strain (5 atoms): 1 s on 4 vCPUs (AMD EPYC).", "Together these used 38 vCPU-minutes."]}}